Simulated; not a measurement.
{"material": "amorphous Zn₇₈In₂₂ oxide", "family": "amorphous oxide semiconductors", "design": {"base": "Zn", "second": "In", "second_percent": 22, "third": null, "third_percent": 0, "fourth": null, "fourth_percent": 0}, "nominal_atomic_percent": {"In": 10.43, "O": 52.61, "Zn": 36.97}, "method": "One cell of this glass, which learned potentials quenched from the melt and DFT then relaxed. One cell's values scatter about the glass's. Springs kept the hot anions from pairing. So fast a quench leaves more disorder than a real glass has, and the composition may really crystallise or unmix. VASP then calculated the cells in r²SCAN+rVV10 at one k-point, without spin. A cell counts as relaxed if no force is over 0.15 eV/Å. A learned potential proposes how the ions follow a strain or a field, and directions in which it slides are pinned. That can leave one cell's modulus a fifth too high. The moduli are Voigt's averages, an upper bound. Neighbours are counted within 1.32 times the cation's usual distance to its three nearest anions, and their means are over the cations. The mean bond length averages each kind of bond's median. The formation energy is from the elements' crystals and molecules, whose runs had their own cutoff and k-meshes, with no correction. The electrons' responses are plain r²SCAN's. ε∞ is from our DFT code, by perturbation theory on a 3×3×3 mesh, with the cells as VASP had relaxed them. The ions' part of κ is VASP's, with Born charges from a finite field at one k-point. The spectrum is VASP's, of independent electrons on a 3×3×3 mesh, with the empty bands raised by HSE06's shift. Tauc's line is fitted where α is 30,000 to 200,000 per cm, and no gap is given where it ends well below the cells' lowest transitions. The index is at 633 nm, from our DFT code's ε∞, with that spectrum's dispersion.", "check_against_measurements": {"summary": "Against measurements on dense films and bulk glasses of oxides and oxynitrides, this method's mean error, and its root-mean-square error in a change, were: density 1% low and 5% (45 cases); Young's modulus 18% low and 21% (29 cases); index 1% high and 3% (34 cases); dielectric constant κ 3% low and 37% (76 cases); Tauc gap 13% low and 23% (31 cases, and 1 with no value). Over amorphous materials of all sorts, they were 1% high and 2% for 50 bond lengths, and 1% high and 13% for 53 coordination numbers. No formation energy or thermal conductivity was compared. Those cases had ε∞ from VASP's finite field at one k-point, so the index and κ with our DFT code's ε∞ haven't been compared with measurements.", "properties": {"density": {"bar": "met", "least_change_taken_as_resolved": "12%"}, "Young's modulus": {"bar": "missed, with an error in a change of 21% (23% among films), against a bar of 11% and 64% for predicting no change", "least_change_taken_as_resolved": "26%"}, "refractive index": {"bar": "missed, with an error in a change of 4.1% among films, against a bar of 3.5% and 19% for predicting no change", "least_change_taken_as_resolved": "7%"}, "dielectric constant κ": {"bar": "missed, with an error in a change of 37% (45% among films), against a bar of 15% and 90% for predicting no change", "least_change_taken_as_resolved": "57%"}, "mean bond length": {"bar": "missed, with an error in a change of 2.7% among films, against a bar of 2% and 22% for predicting no change", "least_change_taken_as_resolved": "4%"}, "mean coordination number": {"bar": "missed, with an error in a change of 13% (15% among films), against a bar of 10% and 69% for predicting no change", "least_change_taken_as_resolved": "17%"}}}, "atoms_in_the_cell": {"In": 10, "O": 51, "Zn": 36}, "density_g_per_cm3": 5.957, "youngs_modulus_gpa": 103.702, "mean_coordination": 4.413, "mean_bond_length_angstrom": 2.036, "formation_energy_ev_per_atom": -1.583, "static_dielectric_constant": 12.737, "refractive_index": 2.235, "bulk_modulus_gpa": 119.198, "shear_modulus_gpa": 38.267, "electronic_dielectric_constant": 4.525, "hse06_gap_between_levels_at_gamma_ev": 2.012, "failures": [], "structure_from_the_learned_potential": {"cubic_cell_side_angstrom": 10.677, "positions_angstrom": {"In": [[10.495, 0.29, 7.844], [0.422, 0.496, 4.985], [2.175, 1.894, 10.619], [8.536, 8.528, 8.389], [2.721, 0.364, 2.751], [2.21, 5.519, 6.193], [9.314, 4.214, 0.948], [3.561, 6.692, 2.218], [8.304, 10.136, 2.232], [5.021, 2.618, 9.17]], "O": [[0.73, 3.502, 0.426], [7.041, 9.268, 4.082], [3.618, 3.741, 10.284], [8.926, 3.372, 9.72], [10.598, 9.144, 9.129], [7.232, 8.489, 1.281], [7.724, 5.657, 0.916], [3.777, 1.705, 1.483], [9.89, 8.875, 1.475], [2.623, 4.817, 2.202], [4.424, 3.116, 7.238], [6.252, 8.719, 8.801], [4.36, 9.159, 6.546], [5.384, 6.869, 3.149], [1.628, 9.68, 4.006], [3.494, 4.234, 4.929], [6.017, 5.187, 5.865], [3.013, 6.995, 4.689], [5.851, 4.092, 2.025], [8.904, 3.33, 2.737], [4.563, 6.561, 0.194], [7.798, 7.814, 6.5], [0.509, 1.416, 9.366], [0.608, 4.681, 4.844], [1.727, 10.675, 0.893], [6.553, 2.289, 4.644], [3.402, 1.24, 8.959], [8.943, 6.707, 9.367], [9.361, 0.886, 0.948], [6.222, 4.475, 9.13], [1.836, 0.693, 6.667], [1.25, 3.864, 7.551], [3.023, 8.887, 9.046], [8.498, 0.0, 8.703], [10.322, 7.627, 4.143], [8.176, 6.05, 4.124], [6.688, 0.265, 6.404], [4.354, 10.131, 3.758], [10.136, 9.706, 6.252], [3.719, 6.164, 7.791], [4.657, 9.467, 1.018], [6.659, 0.832, 2.308], [6.332, 1.207, 9.916], [10.284, 5.917, 1.737], [9.83, 1.825, 6.292], [2.063, 7.816, 1.483], [9.277, 0.547, 3.847], [0.985, 6.983, 7.126], [9.148, 4.958, 7.174], [1.282, 1.884, 3.443], [1.331, 6.081, 9.707]], "Zn": [[7.061, 2.712, 2.782], [6.939, 5.676, 2.743], [3.23, 5.567, 9.633], [5.168, 3.291, 5.432], [10.062, 5.676, 3.676], [7.836, 5.824, 6.029], [4.511, 7.943, 8.095], [4.048, 3.619, 1.605], [10.123, 1.838, 2.538], [0.18, 3.319, 9.166], [3.174, 10.367, 7.735], [1.969, 3.727, 3.755], [5.695, 8.803, 2.683], [2.562, 2.385, 7.378], [4.691, 6.024, 4.794], [10.333, 3.666, 6.234], [5.96, 5.194, 0.271], [2.877, 9.164, 0.289], [8.152, 1.223, 5.488], [0.659, 8.402, 2.68], [5.817, 8.245, 10.645], [8.07, 4.932, 8.86], [8.465, 8.04, 4.529], [8.884, 7.289, 0.81], [10.506, 5.926, 8.334], [1.254, 5.414, 0.868], [5.204, 4.994, 7.575], [5.914, 0.474, 4.26], [0.345, 8.12, 5.803], [3.281, 8.914, 4.929], [6.561, 0.029, 8.311], [1.378, 7.904, 8.921], [5.374, 0.598, 0.898], [10.603, 10.197, 0.156], [6.315, 9.069, 6.04], [8.375, 1.47, 10.068]]}}, "structure_relaxed_by_dft": {"cubic_cell_side_angstrom": 10.637, "positions_angstrom": {"In": [[10.458, 0.286, 7.819], [0.413, 0.493, 4.96], [2.162, 1.893, 10.589], [8.506, 8.499, 8.345], [2.718, 0.348, 2.738], [2.204, 5.491, 6.156], [9.284, 4.215, 0.933], [3.54, 6.678, 2.253], [8.275, 10.111, 2.229], [4.995, 2.6, 9.14]], "O": [[0.719, 3.493, 0.441], [7.028, 9.247, 4.066], [3.586, 3.718, 10.248], [8.892, 3.369, 9.675], [10.557, 9.11, 9.092], [7.204, 8.486, 1.259], [7.69, 5.638, 0.907], [3.759, 1.701, 1.487], [9.847, 8.858, 1.476], [2.611, 4.809, 2.198], [4.412, 3.082, 7.206], [6.23, 8.666, 8.768], [4.342, 9.101, 6.519], [5.38, 6.856, 3.141], [1.613, 9.63, 3.994], [3.487, 4.213, 4.905], [6.005, 5.163, 5.855], [3.003, 6.961, 4.636], [5.835, 4.066, 2.02], [8.903, 3.351, 2.739], [4.528, 6.536, 0.198], [7.766, 7.781, 6.473], [0.514, 1.422, 9.33], [0.61, 4.657, 4.828], [1.716, 10.632, 0.895], [6.56, 2.297, 4.632], [3.391, 1.215, 8.939], [8.912, 6.688, 9.329], [9.322, 0.899, 0.946], [6.187, 4.442, 9.103], [1.83, 0.674, 6.631], [1.257, 3.862, 7.522], [3.023, 8.84, 9.009], [8.462, 0.003, 8.668], [10.291, 7.586, 4.131], [8.144, 6.03, 4.109], [6.631, 0.271, 6.379], [4.335, 10.105, 3.762], [10.071, 9.664, 6.227], [3.691, 6.13, 7.746], [4.612, 9.429, 1.037], [6.634, 0.836, 2.303], [6.308, 1.203, 9.889], [10.238, 5.921, 1.726], [9.797, 1.809, 6.286], [2.039, 7.753, 1.455], [9.237, 0.563, 3.834], [0.998, 6.958, 7.091], [9.117, 4.93, 7.152], [1.292, 1.864, 3.431], [1.309, 6.052, 9.658]], "Zn": [[7.071, 2.7, 2.766], [6.913, 5.644, 2.738], [3.204, 5.54, 9.592], [5.155, 3.271, 5.403], [10.023, 5.637, 3.66], [7.82, 5.803, 6.006], [4.502, 7.888, 8.067], [4.03, 3.61, 1.616], [10.107, 1.849, 2.516], [0.179, 3.322, 9.124], [3.185, 10.323, 7.701], [1.961, 3.701, 3.728], [5.676, 8.784, 2.674], [2.55, 2.368, 7.346], [4.701, 6.018, 4.791], [10.295, 3.642, 6.207], [5.929, 5.182, 0.273], [2.851, 9.12, 0.277], [8.119, 1.216, 5.486], [0.649, 8.343, 2.658], [5.777, 8.207, 10.609], [8.023, 4.93, 8.828], [8.448, 8.019, 4.515], [8.849, 7.277, 0.799], [10.466, 5.898, 8.287], [1.253, 5.429, 0.87], [5.176, 4.961, 7.55], [5.891, 0.488, 4.256], [0.383, 8.111, 5.768], [3.255, 8.882, 4.914], [6.516, 0.02, 8.285], [1.373, 7.874, 8.884], [5.348, 0.592, 0.896], [10.561, 10.166, 0.155], [6.285, 9.025, 5.999], [8.338, 1.476, 10.025]]}}, "run_times": ["melt and quench on the learned potential PET-MAD-S 1.6, 6 runs (95 to 99 atoms): 1,746 to 4,964 s each on 16 vCPUs (AMD EPYC, Intel Xeon).", "r²SCAN response to a field in our DFT code, 4 runs (97 to 99 atoms): 28 to 34 s each on one H100."]}